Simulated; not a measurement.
{"material": "Au₃In", "family": "alloyed compounds of solder joints and wire bonds", "design": {"compound": "Au3In", "pad_additive": "none", "pad_percent": 50, "solder_additive": "none", "solder_percent": 50}, "formula": "Au3In", "started_from": "a measured structure of the plain compound (Zeitschrift für Metallkunde 50, 442, 1959; Crystallography Open Database 1510500)", "space_group_of_that_start": "Pmmn", "method": "r²SCAN, at 0 K, with the cell and atoms relaxed and without spin–orbit coupling", "check_against_measurements": {"summary": "For plain compounds the change of volume passed its check against diffraction, where differences between two missed by 1.6 percentage points (root mean square, 106 crystals), or 2.1 for those of Fe and Co (19). So did an additive's effect on it in alloys without Fe or Co, missing by 0.8 in 10 series. The heat was compared with calorimetry on 52 crystals, and on 11 additions, whose effects it missed by 3.7 kJ for each mole of atoms, against a bar of 2.5, and the energy above rivals is unchecked.", "properties": {"change of volume": {"bar": "missed, with an error in an additive's effect of 1.01 percentage points in alloys with Fe or Co, the only ones that missed, against a bar of 1 and 1.7 for predicting no change", "least_change_taken_as_resolved": "2.2 percentage points"}, "heat of reaction": {"bar": "missed, with an error in a change of 11 kJ for each mole of atoms, against a bar of 8 and 27 for predicting no change", "least_change_taken_as_resolved": "11.1 kJ/mol of atoms"}}}, "warnings": "The compound is in the lowest of the ordered structures that were tried, which isn't always the one that is known, and it may form only when hot or under pressure. Most measured compounds of Cu, Ni, Fe and Co give out more heat than is calculated, so a positive heat needn't mean that one doesn't form. The rivals are the elements and a list of binary compounds, calculated in the same way, with no solid solutions or ternary compounds. Phonons aren't tested.", "volume_change_on_forming_from_the_solid_elements_percent": -6.77, "heat_of_formation_kJ_per_mole_of_atoms": -13.58, "energy_above_its_rivals_kJ_per_mole_of_atoms": 0.15, "rivals_lowest_mixture_by_shares_of_the_atoms": {"Au10In3": 0.722, "Au7In3": 0.278}, "largest_move_of_an_atom_on_relaxing_angstrom": 0.05, "largest_strain_of_the_cells_shape_percent": 1.2, "passes_the_test_of_stability": true, "test_of_stability": "On relaxing, no atom moves by over 0.6 Å and the cell's shape strains by at most 12%. The crystal also lies at most 5 kJ for each mole of atoms above its rivals, or, if the compound without additives already lies above its own rivals, at most 5 kJ more than that.", "volume_cubic_angstrom_per_atom": 18.387, "density_g_per_cm3": 15.934, "structure_before_relaxing": {"cell_angstrom": [[4.746, 0.0, 0.0], [0.0, 5.864, 0.0], [0.0, 0.0, 5.168]], "symbols": ["Au", "Au", "Au", "Au", "Au", "Au", "In", "In"], "fractional_positions": [[0.0, 0.0, 0.17], [0.5, 0.5, 0.83], [0.0, 0.75, 0.667], [0.5, 0.75, 0.333], [0.0, 0.25, 0.667], [0.5, 0.25, 0.333], [0.0, 0.5, 0.17], [0.5, 0.0, 0.83]]}, "structure_after_relaxing": {"cell_angstrom": [[4.7234, 0.0, 0.0], [0.0, 5.9802, 0.0], [0.0, 0.0, 5.2075]], "symbols": ["Au", "Au", "Au", "Au", "Au", "Au", "In", "In"], "fractional_positions": [[0.0, 0.0, 0.16079], [0.5, 0.5, 0.83921], [-0.0, 0.7516, 0.66476], [0.5, 0.7484, 0.33524], [0.0, 0.2484, 0.66476], [0.5, 0.2516, 0.33524], [0.0, 0.5, 0.16955], [0.5, 0.0, 0.83045]]}, "unused_percentage": "Where the design's additive is \"none\", nothing is added, and the percentage beside it has no effect.", "run_times": ["r²SCAN relaxation of the cell, 2 runs (8 atoms): 121 to 406 s each on 16 vCPUs (Intel Xeon).", "r²SCAN bands in the DFT code (8 atoms): 23 s on 16 vCPUs (AMD EPYC)."]}